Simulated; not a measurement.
{"formula": "LaMoO4", "space_group": "C2/c", "property": "lattice thermal conductivity", "of": {"temperature_K": 300}, "method": {"name": "the phonons' Boltzmann equation with three-phonon, four-phonon and isotope scattering but none by spins, and wave-like tunnelling between branches, on forces from r²SCAN+U", "program": "The DFT code, phono3py 4.13 and FourPhonon 1.3, with our own scripts for the force constants", "known_error": "In our test of r²SCAN near 300 K on 44 crystals that are bonded in three dimensions, it lay typically 13% above single crystals' measured values and 50% above polycrystals', and one in ten was off by a factor of 2. None of those was a metal or a magnet, or held hydrogen."}, "notes": ["The crystal is taken as perfectly ordered, and any mixing of its elements on one kind of site, as in a solid solution, would usually lower the conductivity, and greatly if their masses differ widely.", "The conductivity is a mean over directions, for the perfect lattice as it is at 0 K, whether or not that survives to this temperature.", "The force constants were fitted to the forces in 58 randomly displaced supercells, with Born charges found by perturbation theory with PBEsol+U, on the crystal as relaxed in that.", "The strongest bonds set the cubic forces' share, which says little of a loosely held atom.", "The carriers' medians are weighted by the heat that each mode carries, and that of the free path needn't be the product of the other two. These medians follow whichever modes still carry the heat, so more scattering can raise them.", "Branches are counted from the lowest at each wavevector.", "The phonons' mesh has 770 wavevectors, and a listed mode's share of the heat is that of all its equivalent wavevectors together. The modes nearest Γ also stand for the longer waves that the mesh misses, so their shares, and those of the lowest frequencies, depend on the mesh.", "Tunnelling between branches is in the conductivity, and is left out of the shares of the heat and of the medians. Tunnelling isn't calculated again for any figure in grains, with one isotope or without four-phonon scattering.", "The grains' walls are taken to scatter every phonon.", "The heat capacity and the diffusivity too are the vibrations' alone.", "Wavevectors q are in the reciprocal axes of the conventional cell.", "The remaining notes are on the crystal's structure and ground state.", "The gap in r²SCAN+U may be too narrow, but a U on Mo or W can also open a gap in a crystal that is really a metal.", "r²SCAN+U can choose the wrong magnetic order, or give one to a crystal that really has none.", "A U can give moments to a compound with one d electron that really has none, as it does the metal SrVO₃, and VO₂, whose ions really pair."], "caution": "The crystal's structure or ground state is in some doubt; see the notes after the results.", "values": {"conductivity_W_per_m_K": 3.1, "conductivity_by_axis_W_per_m_K": {"a": 3.1, "b": 2.6, "c": 3.4}, "principal_conductivities_W_per_m_K": [2.6, 3.1, 3.5], "isotopically_pure_conductivity_W_per_m_K": 3.1, "conductivity_in_100_nm_grains_W_per_m_K": 2.4, "lattice_thermal_diffusivity_mm2_per_s": 1.3, "isochoric_heat_capacity_MJ_per_m3_K": 2.37, "heat_carriers": {"median_free_path_nm": 15, "median_speed_km_per_s": 2.9, "median_lifetime_ps": 4.4, "percent_of_heat_capacity_that_carries_half_the_heat": 0.91}, "frequency_below_which_heat_is_carried_cm-1": {"50%": 61, "90%": 329}, "percent_of_heat_by_frequency_cm-1": {"0 to 100": 70, "100 to 200": 14, "200 to 300": 4, "300 to 400": 4, "400 to 500": 2, "500 to 600": 1, "over 600": 5}, "percent_of_heat_by_branch": {"1": 18, "2": 28, "3": 24, "4": 3, "5": 2, "6": 3, "7 to 36": 22}, "modes_that_carry_the_most_heat": [{"branch": 2, "at": "q = (1/7, 0, −1/11)", "equivalent_wavevectors": 2, "frequency_cm-1": 24, "speed_km_per_s": 3.5, "lifetime_ps": 70, "percent_of_heat": 3.9}, {"branch": 3, "at": "q = (0, 0, 1/11)", "equivalent_wavevectors": 2, "frequency_cm-1": 49, "speed_km_per_s": 6.1, "lifetime_ps": 21, "percent_of_heat": 3.8}, {"branch": 3, "at": "q = (0, 1/5, 0)", "equivalent_wavevectors": 2, "frequency_cm-1": 31, "speed_km_per_s": 5.3, "lifetime_ps": 29, "percent_of_heat": 3.0}, {"branch": 1, "at": "q = (0, 0, 1/11)", "equivalent_wavevectors": 2, "frequency_cm-1": 22, "speed_km_per_s": 3.2, "lifetime_ps": 53, "percent_of_heat": 2.7}, {"branch": 1, "at": "q = (1/7, 1/5, −1/11)", "equivalent_wavevectors": 4, "frequency_cm-1": 26, "speed_km_per_s": 2.9, "lifetime_ps": 39, "percent_of_heat": 2.4}, {"branch": 3, "at": "q = (1/7, 0, 0)", "equivalent_wavevectors": 2, "frequency_cm-1": 52, "speed_km_per_s": 5.8, "lifetime_ps": 14, "percent_of_heat": 2.3}, {"branch": 2, "at": "q = (0, 1/5, 1/11)", "equivalent_wavevectors": 4, "frequency_cm-1": 30, "speed_km_per_s": 2.9, "lifetime_ps": 27, "percent_of_heat": 1.9}, {"branch": 3, "at": "q = (1/7, 1/5, 0)", "equivalent_wavevectors": 4, "frequency_cm-1": 59, "speed_km_per_s": 5.5, "lifetime_ps": 7.9, "percent_of_heat": 1.8}], "heat_capacity_weighted_anharmonic_linewidth_percent_of_frequency": 3.4, "cubic_forces_at_classical_thermal_displacements_percent_of_harmonic": 15, "four_phonon_percent_of_heat_carrying_phonons_scattering": 9, "tunnelling_percent_of_conductivity": 13}, "structure": {"cell": {"a": 7.211, "b": 11.551, "c": 5.152, "beta": 129.69}, "sites": [["La", "4e", 0, 0.1333, 0.25], ["Mo", "4e", 0, 0.5966, 0.25], ["O", "8f", 0.1381, 0.2986, 0.6446], ["O", "8f", 0.2298, 0.4655, 0.187]], "relaxed_in": "r²SCAN+U (U = 2.7 eV on Mo)", "starting_structure": "a calculated one from the Alexandria database"}, "ground_state": {"method": "r²SCAN+U", "program": "dft", "energy_above_hull_meV_per_atom": 10, "magnetic_order": "antiferromagnetic"}, "notes_on_the_results": {"notes": ["The direction of the lowest principal value lies along b.", "The forces are those of the antiferromagnetic state that was calculated, at 0 K. Its spins or orbitals then have less symmetry than the crystal, so the fit averages the force constants over their domains, and misses the harmonic forces by 0.7%. Heat that the spins carry is left out, and so is their scattering of phonons. That scattering would lower the lattice's part, above all where the spins are disordered. In our test at 300 K, MnF₂, MnO and MnTe, and NiO and Fe₂O₃ with a U, came out at 0.7 to 1.4 times their measured conductivities, but Cr₂O₃ at 3.4 times.", "The conductivity would be 9% higher without four-phonon scattering, and unchanged in the relaxation-time approximation.", "Our own correction for the longest sound waves, which phono3py's mesh samples poorly, gives 13% of the conductivity.", "A separate calculation of its harmonic spectrum, by frozen waves, found no imaginary mode at its own wavevectors.", "The remaining notes are on the crystal's structure and ground state.", "Learned potentials relaxed some other structures of this formula and put them higher, and DFT didn't calculate them, so one may still be lower.", "A U works against bonds between atoms of Mo or W, and favours moments in their place: in our tests with r²SCAN, it removed the pairs of MoO₂'s measured structure, and took the real La₂Mo₂O₇ from 9 to 67 meV per atom above the hull. Here such atoms have moments and lie near enough to bond, so those moments, the structure and any gap may be false, and the crystal may seem more stable than it is."]}, "run_times": {"this_property": ["Drawing of randomly displaced supercells: 2 s on 4 vCPUs (AMD EPYC).", "r²SCAN+U single point, 62 runs (spin-polarised): from 38 s (72 atoms, 6 k-points) to 6.6 min (120 atoms, 12 k-points) on 16 vCPUs, summing to 2.0 h.", "PBEsol+U single point, 4 runs (24 atoms, spin-polarised): from 8 s to 13 s (both of those: 18 k-points, light settings) on 4 vCPUs (AMD EPYC), summing to 47 s.", "PBEsol+U single point (24 atoms, 140 k-points, spin-polarised): 25 s on 16 vCPUs (AMD EPYC).", "PBEsol+U search for the lowest filling of the orbitals, 2 runs (24 atoms, spin-polarised, light settings): 5 s (12 k-points) and 44 s (8 k-points) on 4 vCPUs (AMD EPYC).", "PBEsol+U relaxation (24 atoms, 30 k-points, spin-polarised, 7 steps): 11 s on 16 vCPUs (AMD EPYC).", "PBEsol+U single point with band energies, 3 runs (24 atoms, 140 k-points, spin-polarised): from 13 s (bands at 15 k-points) to 27 s (bands at 116 k-points) on 16 vCPUs (AMD EPYC), summing to 56 s.", "PBEsol+U DFPT permittivity and Born charges with their ground state (24 atoms, 80 k-points, 320-point k-mesh for the field's response in a reduced basis, spin-polarised): 12 min on 32 vCPUs (AMD EPYC).", "phono3py and FourPhonon, phonon Boltzmann transport with three-phonon scattering and randomly sampled four-phonon processes, after a fit of force constants to given forces (12 atoms, 770 three-phonon q-points): 6.2 min on 16 vCPUs (AMD EPYC).", "Together these used 40 vCPU-hours."]}}